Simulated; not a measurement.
{"formula": "Ag8Zn", "space_group": "I4/mmm", "property": "electric field gradients and quadrupole couplings", "method": {"name": "r²SCAN", "program": "dft", "known_error": "In our tests on 74 crystals, 83 quadrupole couplings of various elements lay typically 10% from the measured ones, and within 25% four times in five, though small ones can be far off."}, "notes": ["The gradients are for atoms at rest. Vzz is the tensor's principal value of largest size. A coupling is the size of eQVzz/h, for the isotope's tabulated quadrupole moment Q (Stone, IAEA, INDC(NDS)-0833, 2021). A site's number counts its element's sites in the structure's order."], "caution": "Some of these results are doubtful; see the notes after them.", "structure": {"cell": {"a": 8.642, "c": 4.075}, "sites": [["Ag", "8h", 0.336, 0.336, 0], ["Ag", "8i", 0.3309, 0, 0], ["Zn", "2a", 0, 0, 0]], "relaxed_in": "r²SCAN", "starting_structure": "a calculated one from the Alexandria database"}, "values": {"sites": {"Ag1": {"Vzz_1e21_V_per_m2": -1.55, "asymmetry": 0.09}, "Ag2": {"Vzz_1e21_V_per_m2": 1.26, "asymmetry": 0.31}, "Zn": {"Vzz_1e21_V_per_m2": -0.03}}}, "ground_state": {"method": "r²SCAN", "program": "dft", "energy_above_hull_meV_per_atom": 8, "magnetic_order": "none"}, "notes_on_the_results": {"notes": ["At Zn, a coarser mesh of k-points changes the gradient by 104%.", "At Ag1 and Ag2, a coarser mesh of k-points may change the gradient by up to a quarter, or by 0.04 × 10²¹ V/m² where it is small.", "At Zn the asymmetry comes out as 0.00, with Vzz along c, and 67Zn's coupling and highest NQR line as 0.083 and 0.025 MHz. Only Vzz is given as a value, and it shows only that the gradient is near zero, since in a metal so small a one may be mostly the k-mesh's noise."]}, "run_times": {"this_property": ["r²SCAN single point with electric field gradients (9 atoms, 2,560 k-points): 15 s on 16 vCPUs (AMD EPYC).", "r²SCAN single point with electric field gradients (9 atoms, 1,296 k-points): 28 s on 4 vCPUs (AMD EPYC).", "Together these used 5.9 vCPU-minutes."]}}